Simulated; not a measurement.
{"formula": "Mn2FeNi", "space_group": "I-4m2", "property": "magnetocrystalline anisotropy and orbital moments", "method": {"name": "r²SCAN with spin–orbit coupling, in the projected form, by second variation, summed by tetrahedra", "program": "dft", "known_error": "On 20 ferromagnetic metals in our tests, given their measured structures and orders, it had the measured easy direction for 16 and the anisotropy constant within a factor of two for 10, but another order can reverse its sign. r²SCAN has no unique form for spins that can tilt. On 60 random magnets with small cells, in the DFT code but with smearing, older PAW data and coarser k-meshes, the spin–orbit part in its multicollinear form, which we trust less, differed from the projected form's by a median of 21%, and had the other sign for 6. In the projected form, second variation came within 10% of self-consistent runs for 56 of the 58 of those that had both."}, "notes": ["The anisotropy field is 2K/M, the magnetic hardness is √(K/μ₀M²), and the bound on the energy product is for a coercivity as large as that field.", "The anisotropy is for 0 K, and includes the dipolar energy. We haven't tested the orbital moments against measurements.", "The remaining notes are on the crystal's structure and ground state.", "r²SCAN puts the magnetic metals Cr, Fe and Co too low in energy beside many of their compounds, so one that has been made can seem unstable, most of all where that element is among its competing phases.", "r²SCAN can give a metal moments that are too large, or that the real one lacks, and can choose the wrong order.", "r²SCAN's large moments on Mn made several metals' volumes over 5% too large in our tests."], "structure": {"cell": {"a": 3.615, "c": 7.462}, "sites": [["Mn", "2a", 0, 0, 0], ["Mn", "2c", 0, 0.5, 0.25], ["Fe", "2b", 0, 0, 0.5], ["Ni", "2d", 0, 0.5, 0.75]], "relaxed_in": "r²SCAN", "starting_structure": "a calculated one from the Alexandria database"}, "values": {"anisotropy_constant_MJ_per_m3": 1.6, "anisotropy_energy_meV_per_magnetic_atom": 0.16, "easy_axis": "c", "direction_is_clear_of_the_k_point_error": true, "anisotropy_field_T": 5.9, "magnetic_hardness_parameter": 2.1, "bound_on_the_energy_product_kJ_per_m3": 91, "spin_magnetisation_T": 0.68, "orbital_moments_μB": {"spins along c": {"Mn1": 0.012, "Mn2": 0.015, "Fe": 0.053, "Ni": 0.029}, "spins along a": {"Mn1": 0.011, "Mn2": 0.014, "Fe": 0.045, "Ni": 0.036}}}, "ground_state": {"method": "r²SCAN", "program": "dft", "energy_above_hull_meV_per_atom": 88, "magnetic_order": "ferrimagnetic"}, "notes_on_the_results": {"notes": ["In the calculated order, spins are parallel out to 2.56 Å, and opposed in all of the Fe–Mn2 pairs at 2.60 Å and in all of the Mn1–Mn2 pairs at 2.60 Å. An element's sites are numbered as they come in the structure. The real crystal's pattern can be another.", "Spin–orbit coupling is added to the collinear state by second variation. In r²SCAN the spin moments within atomic spheres are Mn1 3.34, Mn2 −3.50, Fe 2.66, Ni 0.47 μB. The magnetic atoms are taken to be those of Mn1, Mn2 and Fe.", "The easy axis is c. Spins at right angles to it, along a, cost 0.162 meV per magnetic atom more, so K = 1.60 MJ/m³, to within about 0.01 from the k-points and how they are summed.", "In meV per magnetic atom, the energy along a less that along c is made of +0.255 from spin–orbit coupling in second variation with smearing, +0.002 from removing the smearing and −0.095 from the dipolar fields between the atoms (without a sample's shape). Half the change in each element's spin–orbit energy is Mn +0.030, Fe +0.205, Ni +0.016. That splits what two elements cause together equally between them, and would add up to the first part if second order were exact.", "Orbital moments are means over a site's atoms, projected on orthogonalised (Löwdin) atomic orbitals, in second variation, and positive where parallel to the atom's spin.", "The dipolar part is summed over the spin density of the run without spin–orbit coupling. It leaves out each atom's field on itself, taking an atom to be all the points that lie nearest to it. With touching spheres as the atoms, it would be −0.094 meV per magnetic atom, in place of −0.095.", "In its projected form, r²SCAN sees the spin density only along the direction that is being tested, so a tilt of the spins away from that direction has no exchange field.", "The finest k-mesh has 6,912 points. The directions' energies are summed on it by tetrahedra, which have no smearing but converge more slowly with the k-mesh. The density, the spin and orbital moments and the elements' shares have a Gaussian smearing of 0.1 eV. The PAW data and the cutoff, of 561 eV, are the defaults of the DFT code."]}, "run_times": {"this_property": ["r²SCAN single point (4 atoms, 864 k-points, spin-polarised): 15 s on 4 vCPUs (Intel Xeon).", "NumPy and SciPy, dipolar sum over the spin density: 2 s on 4 vCPUs (Intel Xeon).", "r²SCAN single point with force-theorem magnetic anisotropy, continued from the converged state (4 atoms, 864 k-points, 6,912-point k-mesh for the non-self-consistent bands, spin-polarised): 1.7 min on 4 vCPUs (Intel Xeon).", "Together these used 8.0 vCPU-minutes."]}}